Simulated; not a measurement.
{"material": "amorphous Sn₄₂In₃₁Ga₂₇ oxide", "nominal_atomic_percent": {"Ga": 9.96, "In": 11.44, "O": 63.1, "Sn": 15.5}, "how_its_cells_were_made": "The learned potential PET-MAD-S 1.6 cooled 6 melts of about 102 atoms (starting temperature 3400 to 3900 K) at 75 to 86 K/ps, with its pressure corrected to DFT's, to 45% of their starting temperature, and then to 300 K in a few ps. VASP, in r²SCAN+rVV10 without spin, then relaxed each glass's atoms and volume at 0 K. Springs kept the hot anions from pairing. So fast a quench leaves more disorder than a real glass has, and the composition may really crystallise or unmix.", "cell": "Number 6 of 6. One cell's values scatter about the glass's.", "atoms_in_the_cell": {"Ga": 10, "In": 12, "O": 65, "Sn": 16}, "structure": {"method": "A learned potential's quench, last relaxed in r²SCAN+rVV10 by our DFT code.", "cubic_cell_side_angstrom": 10.895, "positions_angstrom": {"Ga": [[5.87, 0.03, 2.29], [4.2, 4.88, 5.17], [0.41, 1.98, 8.91], [6.11, 5.83, 8.54], [2.52, 0.51, 7.41], [8.89, 1.21, 3.83], [7.02, 2.55, 1.77], [10.19, 9.75, 2.41], [4.93, 4.01, 10.66], [4.91, 8.38, 3.57]], "In": [[8.55, 0.69, 7.11], [8.21, 3.36, 8.97], [10.33, 4.54, 3.42], [3.29, 7.3, 7.64], [2.16, 2.72, 5.23], [7.53, 8.34, 1.46], [3.12, 3.78, 8.18], [7.36, 3.52, 5.34], [5.26, 0.35, 5.99], [4.53, 7.05, 0.69], [3.65, 2.62, 2.35], [2.03, 7.39, 2.76]], "O": [[1.15, 7.87, 6.82], [7.02, 9.96, 6.79], [0.1, 8.17, 1.93], [8.12, 3.26, 0.49], [4.72, 8.57, 6.91], [9.24, 2.86, 4.44], [4.43, 5.49, 8.04], [1.6, 0.43, 9.08], [1.66, 10.82, 1.53], [9.43, 10.33, 8.61], [7.48, 4.6, 7.39], [6.73, 0.82, 0.62], [5.97, 5.2, 5.14], [9.03, 9.64, 0.67], [9.73, 2.29, 7.93], [3.13, 8.97, 3.82], [7.18, 1.16, 3.06], [3.1, 0.55, 5.53], [3.87, 3.41, 6.29], [6.9, 3.79, 3.19], [0.5, 7.17, 4.39], [5.67, 9.12, 1.87], [6.67, 10.02, 9.68], [4.41, 0.39, 7.93], [2.47, 8.86, 8.88], [3.39, 3.92, 3.83], [9.29, 4.95, 9.69], [10.3, 1.38, 10.54], [9.91, 0.71, 2.37], [9.01, 10.81, 5.17], [8.54, 7.18, 0.06], [1.65, 1.75, 3.41], [6.53, 4.8, 10.03], [4.21, 6.83, 2.81], [2.26, 2.64, 0.81], [6.53, 6.32, 1.49], [10.3, 5.55, 7.03], [3.53, 5.15, 0.16], [8.54, 5.46, 4.85], [7.36, 1.46, 9.03], [0.55, 10.01, 3.88], [10.42, 7.57, 8.93], [4.11, 0.03, 0.01], [0.74, 4.25, 5.05], [0.68, 10.4, 6.74], [1.07, 3.72, 9.57], [7.25, 7.16, 7.84], [10.78, 3.52, 1.59], [3.12, 6.32, 5.59], [6.88, 1.71, 6.15], [4.57, 2.74, 9.39], [1.73, 2.26, 7.35], [1.35, 5.46, 2.46], [6.59, 7.62, 4.19], [4.25, 0.71, 2.87], [8.59, 9.08, 3.16], [2.83, 8.22, 0.86], [0.48, 9.51, 10.46], [5.39, 7.42, 9.65], [0.72, 6.16, 10.73], [1.86, 5.55, 7.84], [9.13, 8.17, 5.93], [8.87, 5.65, 2.34], [5.83, 10.05, 4.32], [5.3, 3.0, 1.2]], "Sn": [[7.01, 5.76, 3.45], [1.16, 5.98, 5.89], [6.11, 8.8, 8.26], [7.65, 9.24, 4.94], [1.54, 4.53, 0.72], [0.46, 9.35, 8.45], [2.45, 10.8, 3.54], [8.53, 6.28, 6.63], [5.42, 0.87, 9.72], [0.52, 1.64, 1.41], [2.46, 9.89, 10.71], [10.44, 7.83, 0.08], [8.15, 5.26, 0.5], [0.11, 8.89, 5.42], [0.14, 5.54, 8.91], [8.53, 0.2, 10.29]]}}, "density": {"method": "The volume that VASP's r²SCAN+rVV10 gave after the learned potential's quench.", "known_error": "It was 4% from the measured density (root mean square) in 45 oxide glasses and dense films.", "g_per_cm3": 6.44}, "thermal_conductivity": {"method": "Calculated by the harmonic theory of Allen and Feldman, in r²SCAN+rVV10 without spin, by our plane-wave PAW DFT code. That relaxed the cell's atoms again at its volume, to 0.003 eV/Å, and found its force constants by perturbation theory, at 500 eV and Γ. They were interpolated to 4×4×4 wavevectors, with the long-ranged forces of the Born charges. A mode's diffusivity sums its couplings to the others by the heat flux, and we gave that sum's delta function a Gaussian's standard deviation of 1 meV, which is four spacings of the lower half of the modes. The modes have Bose–Einstein statistics, and the structure is frozen at every temperature. Anharmonicity, the long free paths of sound waves, any electrons' heat and a film's interfaces are left out.", "known_error": "It usually reads low, and it failed its check on films. For about 55 bulk oxide glasses at room temperature, it gave a median 0.8 of the measured value, and 0.65 to 1.1 for eight in ten. About a quarter of those were measured as diffusivities, which we multiplied by our own heat capacities. For 19 oxide and nitride films the median was 0.8 too, but that range was 0.5 to 1.6, and it predicted the changes between one laboratory's films no better than assuming none. In–Zn and In–Ga–Zn oxides read 0.45 to 0.75, and no oxide of Hf or Zr could be checked. Other temperatures are nearly unchecked, and the cold values can be much lower still, as Si₃N₄'s was at 100 K.", "at_300_k_w_per_m_k": 0.791, "along_x_y_and_z_at_300_k_w_per_m_k": [0.77, 0.811, 0.79], "by_temperature_w_per_m_k": {"100 K": 0.428, "150 K": 0.571, "200 K": 0.671, "250 K": 0.742, "300 K": 0.791, "400 K": 0.851, "500 K": 0.884, "600 K": 0.903}}, "dielectric_response": {"method": "Perturbation theory in r²SCAN+rVV10 by our DFT code, on a shifted 2×2×2 mesh, with the ions' part from the harmonic modes at Γ. One soft mode can dominate that part in a cell.", "known_error": "These weren't themselves checked against measurements. In 356 oxide cells both constants were a median 2% above those of a method in VASP, whose static constant erred by about 25% against measured oxides. That one was 1.6 to 1.8 times too high for five of nine films with much La or Zr, and only 0.4 to 0.6 of the four highest measured constants, those of Nb₂O₅, SrTa₂O₆, LaLuO₃ and a bismuth borate.", "electronic_dielectric_constant": 4.23, "static_dielectric_constant": 14.5, "mean_born_charges_e": {"Ga": 3.05, "In": 3.33, "O": -2.09, "Sn": 4.07}}, "run_times": ["r²SCAN+rVV10 relaxation, perturbation theory with a field and Allen–Feldman sums in our DFT code (103 atoms): 674 s on 16 vCPUs (AMD EPYC)."]}